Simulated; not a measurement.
{"formula": "Ca2ErUO6", "space_group": "R3", "property": "band gap", "method": {"name": "HSE06, without phonons or spin–orbit coupling", "program": "our DFT code", "known_error": "We have no test on such magnets, and in our tests on four magnetic dioxides of actinides HSE06 missed the measured gap by 0.3 eV on average."}, "notes": ["HSE06's band edges were sought on its k-mesh, at points where the ground state's bands lie at or near their edges, and where its own levels pointed to a narrower gap. So a place that symmetry doesn't fix is usually taken from those bands, and is only rough.", "Real 4f levels can lie within the gap, and absorb light below it.", "Spin–orbit coupling, which is left out, splits a partly filled f shell, and may change this gap markedly.", "Coordinates of k are in the reciprocal axes of the conventional cell.", "The remaining notes are on the crystal's structure and ground state.", "Er is calculated as trivalent, with its 4f electrons held in the core, so their moment and levels are left out. Its PAW file is pslibrary's, regenerated with an added f projector that was set by agreement with VASP.", "The ground state's moments on uranium are the spins alone, without the orbital moments that spin–orbit coupling brings. The real moments on uranium, and their order, may be quite different, or they may vanish.", "The ground state's band edges weren't searched for again with spin–orbit coupling, so its gap with that may be too wide. VASP's runs for spin–orbit coupling didn't start from the ground state's filling of the orbitals, and with a U they may have ended in others.", "The ground state's values with spin–orbit coupling are our DFT code's without it, plus the changes that VASP finds in r²SCAN+U, since our DFT code can't add it with our PAW files that hold 4f electrons in the core.", "r²SCAN+U can choose the wrong magnetic order, or give one to a crystal that really has none."], "caution": "The crystal's structure or ground state is in some doubt; see the notes after the results.", "values": {"band_gap_eV": 4.06, "gap_type": "direct", "valence_top_at": "near k = (0, 0, 1.14)", "conduction_bottom_at": "near k = (0, 0, 1.14)", "least_direct_gap_eV": 4.06, "band_gap_with_spin_orbit_eV": null, "sizes_of_the_largest_moments_within_atomic_spheres_μB": {"U": 0.88}}, "structure": {"cell": {"a": 5.808, "c": 14.891}, "sites": [["Ca", "3a", 0, 0, 0], ["Ca", "3a", 0, 0, 0.4968], ["Er", "3a", 0, 0, 0.219], ["U", "3a", 0, 0, 0.7154], ["O", "9b", 0.0592, 0.3499, 0.7855], ["O", "9b", 0.0642, 0.7006, 0.2886]], "relaxed_in": "r²SCAN+U (U = 1 eV on uranium)", "starting_structure": "a calculated one from the Alexandria database"}, "ground_state": {"method": "r²SCAN+U", "program": "our DFT code", "energy_above_hull_meV_per_atom": 1, "band_gap_eV": 2.78, "band_gap_with_spin_orbit_eV": 2.45, "magnetic_order_without_4f_moments": "ferromagnetic", "kind_of_order_is_decided_in_this_method": false}, "notes_on_the_results": {"notes": ["Both edges belong to the majority spin.", "The valence bands are as high at the zone-boundary point k = (0, 0, 1.5), to within 0.01 eV.", "HSE06 with spin–orbit coupling isn't set up here for magnets. The change that the coupling makes in VASP's r²SCAN+U would leave a gap of 3.73 eV, but what it does to this partly filled shell there needn't hold in HSE06.", "The remaining notes are on the crystal's structure and ground state.", "The magnetic order is undecided, since the lowest states are too close to rank with confidence.", "The gap depends on the order: in r²SCAN+U and on the same k-points, another state, with opposed spins and no net moment, has a gap that is 0.09 eV wider."]}, "run_times": {"this_property": ["Our DFT code, HSE06 single point with band energies, 2 runs (10 atoms, 4×4×4 k-mesh, bands at 4 k-points, spin-polarised): 78 s to 1.9 min each on 16 vCPUs (Intel Xeon).", "Our DFT code, PBEsol+U single point, 2 runs (10 atoms, 16 k-points, spin-polarised): 10 to 12 s each on 4 vCPUs (Intel Xeon).", "Our DFT code, PBEsol+U search for the lowest filling of the orbitals (10 atoms, 16 k-points, spin-polarised, light settings): 14 s on 4 vCPUs (Intel Xeon).", "Together these used 53 vCPU-minutes."]}}